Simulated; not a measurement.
{"formula": "CrCoGe", "space_group": "Pnma", "property": "Bader charges", "method": {"name": "r²SCAN, with Bader's analysis of the density", "program": "our DFT code", "known_error": "In our tests on over 100 crystals, our DFT code's and VASP's mean charges of an element differed by 0.01 e in the median, and by about 0.3 e at most, in perchlorates, where our DFT code's match a calculation with all the electrons."}, "notes": ["A Bader charge is not an oxidation state: in a salt it's usually smaller, and in an alloy it also counts how the atoms share the space.", "Our own script averages the atoms' charges, and gives any maximum of the density on a bond between two like atoms of a non-metal or metalloid to those atoms.", "The remaining notes are on the crystal's structure and ground state.", "r²SCAN can choose the wrong magnetic order, or give one to a crystal that really has none."], "caution": "The crystal's structure or ground state is in some doubt; see the notes after the results.", "values": {"mean_charges_e": {"Cr": 0.87, "Co": -0.37, "Ge": -0.5}, "mean_basin_volumes_Å3": {"Cr": 11.2, "Co": 12.5, "Ge": 15.4}}, "structure": {"cell": {"a": 5.996, "b": 3.782, "c": 6.903}, "sites": [["Cr", "4c", 0.02, 0.25, 0.188], ["Co", "4c", 0.1476, 0.25, 0.5596], ["Ge", "4c", 0.2676, 0.25, 0.8784]], "relaxed_in": "r²SCAN", "starting_structure": "a calculated one from the Open Quantum Materials Database"}, "ground_state": {"method": "r²SCAN", "program": "our DFT code", "energy_above_hull_meV_per_atom": 0, "magnetic_order": "antiferromagnetic"}, "notes_on_the_results": {"notes": ["The remaining notes are on the crystal's structure and ground state.", "Calculated moments can open a gap as narrow as this crystal's in one that is really a metal, as r²SCAN's do in TaSe₂, though a real gap may also be wider."]}, "run_times": {"this_property": ["Our DFT code, r²SCAN single point with Bader charges (12 atoms, 240 k-points, spin-polarised): 2.2 min on 4 vCPUs (Intel Xeon)."]}}